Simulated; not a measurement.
{"formula": "BaPdF6", "space_group": "R-3", "property": "band gap", "method": {"name": "HSE06, without phonons or spin–orbit coupling, but for the values that name the coupling", "program": "dft", "known_error": "We have no test on such crystals, and in our tests on nine compounds of Pd, Pt or Ir without moments, none an oxide, fluoride or chloride, HSE06 missed the measured gap by 0.3 eV on average, either way."}, "notes": ["If this gap lies between the filled and the empty d levels of Pd, excitations within that shell can absorb light far below it.", "Coordinates of k are in the reciprocal axes of the conventional cell."], "structure": {"cell": {"a": 5.366, "c": 15.119}, "sites": [["Ba", "3a", 0, 0, 0], ["Pd", "3b", 0, 0, 0.5], ["F", "18f", 0.0118, 0.4331, 0.0921]], "relaxed_in": "r²SCAN", "starting_structure": "a calculated one from the Alexandria database"}, "values": {"band_gap_eV": 4.47, "gap_type": "indirect", "valence_top_at": "zone-boundary point k = (0.5, 0, 0.5)", "conduction_bottom_at": "zone-boundary point k = (0, 0.5, 1)", "least_direct_gap_eV": 4.54, "least_direct_gap_at": "zone-boundary point k = (0, 0.5, 1)", "band_gap_with_spin_orbit_eV": 4.44}, "ground_state": {"method": "r²SCAN", "program": "dft", "energy_above_hull_meV_per_atom": 55, "band_gap_eV": 2.68, "magnetic_order": "none"}, "notes_on_the_results": {"notes": ["The gap with spin–orbit coupling is HSE06's, less the 0.03 eV that the coupling takes from the gap in r²SCAN on this structure.", "The remaining notes are on the crystal's structure and ground state.", "The crystal lies 55 meV per atom above another structure of this formula, one built by analogy with a form of BaNiF₆, in space group R-3m."]}, "run_times": {"this_property": ["HSE06 single point with band energies (8 atoms, 81 k-points, bands at 4 k-points): 14 s on 16 vCPUs (AMD EPYC).", "r²SCAN+SOC single point with band energies (8 atoms, 81 k-points, with a search for the band edges over many further k-points): 9 s on 16 vCPUs (AMD EPYC).", "Together these used 6.1 vCPU-minutes.", "Of these, the runs added for a study of the band edges with spin–orbit coupling (methods run: r²SCAN+SOC) used 2.4 vCPU-minutes.", "A calculation may also rest on runs that weren't added for it."]}}